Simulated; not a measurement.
{"material": "amorphous SiO₂/largely crystalline HfO₂ with an oxide layer of Na", "family": "dipole layers between amorphous silica and largely crystalline hafnia", "design": {"dopant": "Na", "codopant": null, "share": 50}, "added_cations_1e14_per_cm2": {"Na": 7.26}, "method": "Learned potentials made this structure. NEP89 quenched the two films, and PET-MAD relaxed them, and then, with every mass set to 25 u, melted the middle of the stack at 5000 K, held it at 3200 K for 4.5 ps, cooled it to 1400 K in 9 ps and then to 100 K, and relaxed it. r²SCAN at 500 eV (PAW, Γ point, dipole correction) then relaxed it for up to 12 steps, towards 0.12 eV/Å. Atoms tagged 0 stayed where the potentials put them, and those tagged 2 moved as one body. The undoped stacks' and crystalline oxides' values were calculated beforehand in the DFT code, with the same PAW files. A threshold shift is the vacuum step of a blank, which is the same stack with a layer of HfO₂, less this stack's.", "check_against_measurements": "This method missed its check: for six elements, differences between mean shifts were 0.32 V off, where 0.25 was allowed and predicting no change gives 0.44. That supports a large change's direction, and not its size. The other quantities are unchecked. No measured shift was compared for Na.", "limits": "There is no silicon channel, gate metal or fixed charge, and the layer was put at the interface by hand. The potentials have no explicit long-range electrostatics. PET-MAD's energies favour large dipoles more than r²SCAN's do, so it probably exaggerates differences between layers. The slab's free faces can set its gap. The melt's height is fixed by an assumed volume for each oxide, which the added thickness mostly repeats.", "note": "This is one small glass. Its step scatters from glass to glass by 0.6 to 1.2 V, depending on the layer, so only the mean of many is a prediction. A state's shares are as the DFT code divides it among the atoms, and another division would give other shares.", "zero_of_the_shifts": "The blank only adds HfO₂ to HfO₂, which should shift nothing, yet its vacuum step lies 0.26 ± 0.05 V from that of the stack with no layer, for an unknown cause. So the zero of these shifts is unsure by about that much, and those from the blank were mostly more negative than the measured ones.", "threshold_shift_of_all_cells_V": {"mean": -1.595, "standard_error": 0.097, "cells": 127, "mean_from_the_stack_with_no_layer": -1.33}, "r2SCAN": {"vacuum_step_hafnia_less_silica_eV": 0.717, "slab_gap_eV": 3.722, "highest_filled_state_shares": {"O": 0.95, "Si": 0.0, "Hf": 0.04, "Na": 0.01}, "lowest_empty_state_shares": {"O": 0.68, "Si": 0.2, "Hf": 0.01, "Na": 0.11}, "threshold_shift_V": -2.494, "largest_force_left_eV_per_angstrom": 0.068, "dopants": {"Na": {"effective_coordination_number": 3.75, "oxygen_bond_angstrom": 2.318, "share_of_its_oxygens_on_Si": 0.8, "share_of_its_oxygens_on_Hf": 0.44}}, "Si_O_Si_bridges": 41, "oxygens_on_one_Si": 14, "O_O_bonds": 0}, "structure_from_the_learned_potentials": {"cell_angstrom": [10.5, 10.5, 29.0], "elements": "O O Si O Si Si Si O O O O Si O O O O O O O Si O Si O Si O Si Si O O Si O Si O O O O O Si O O Si O Si Si O O Si O O O O Si Si O O O Si O Si O O O O O O O O Si O Si Si O O O O O Hf O O Hf Hf Hf O O Hf O O O O O Hf O O Hf Hf Hf Hf O O O O O Hf O Hf O O O Hf O O O O O O O Hf Hf Hf Hf Hf O Hf Hf O O O O O O Hf O O Hf O O O Hf O O Hf O O O O Na Na O O Na Na Na Na Na Na O", "tags": "101011100100100101101010100100100100001110111010000001001110011101100010112121111111211222211212121111211221211222221111112121111111211112211111111111111111", "positions_angstrom": [[3.31, 1.423, 10.305], [4.858, 1.587, 7.886], [4.986, 6.839, 9.82], [4.294, 5.002, 6.964], [10.167, 2.614, 12.284], [2.81, 2.09, 11.795], [4.326, 8.894, 15.863], [9.667, 4.363, 6.369], [8.791, 8.791, 8.512], [1.206, 2.131, 12.056], [9.619, 6.216, 8.032], [8.195, 3.984, 6.99], [5.824, 4.472, 12.5], [8.882, 0.385, 5.418], [7.023, 5.058, 6.633], [9.891, 3.398, 10.854], [2.601, 3.229, 6.153], [3.442, 1.009, 12.838], [7.501, 2.54, 10.716], [2.325, 1.642, 6.254], [9.636, 3.469, 13.549], [7.65, 1.052, 6.263], [2.717, 9.053, 11.992], [9.894, 7.629, 8.768], [6.41, 8.731, 13.228], [5.708, 5.776, 7.221], [1.197, 8.036, 6.493], [9.472, 6.487, 12.865], [0.794, 8.129, 8.09], [0.125, 5.529, 6.938], [5.595, 8.158, 10.587], [8.999, 10.402, 8.518], [2.305, 1.253, 7.857], [3.655, 5.793, 13.441], [0.942, 1.291, 5.511], [7.701, 0.554, 7.815], [5.988, 5.991, 8.809], [3.509, 1.893, 8.763], [6.942, 10.44, 11.286], [8.036, 8.004, 11.245], [4.357, 4.93, 12.251], [0.524, 9.231, 5.64], [6.691, 8.803, 11.705], [2.827, 9.982, 13.27], [10.436, 4.084, 16.331], [8.339, 3.732, 8.586], [1.288, 3.28, 15.799], [3.242, 3.494, 8.773], [4.696, 9.592, 7.329], [5.389, 7.23, 6.56], [7.774, 2.646, 6.21], [4.857, 0.524, 6.628], [4.173, 8.086, 7.237], [8.224, 5.331, 10.761], [3.883, 7.493, 8.731], [3.593, 0.827, 5.645], [8.458, 3.807, 10.197], [3.815, 9.479, 14.464], [8.983, 6.691, 11.377], [1.544, 5.079, 7.598], [6.196, 0.616, 5.73], [9.161, 1.269, 12.32], [3.438, 3.557, 11.921], [10.176, 7.215, 10.327], [0.556, 6.672, 5.872], [9.162, 0.476, 9.989], [4.179, 5.906, 10.864], [10.387, 0.167, 5.997], [2.803, 8.039, 6.376], [2.924, 4.26, 7.368], [8.1, 1.053, 11.089], [10.269, 0.291, 7.608], [2.633, 2.636, 20.887], [8.548, 0.81, 20.801], [6.132, 4.464, 21.759], [5.744, 1.541, 17.548], [1.857, 6.211, 22.736], [5.032, 6.181, 20.39], [1.354, 10.16, 13.887], [1.737, 5.941, 18.731], [9.03, 2.786, 15.559], [0.147, 10.455, 15.445], [3.527, 9.575, 17.14], [8.482, 7.946, 20.715], [9.542, 0.962, 22.514], [5.12, 2.716, 20.29], [0.997, 9.39, 16.802], [6.13, 0.964, 21.766], [8.328, 2.712, 22.86], [3.187, 7.962, 22.697], [7.02, 6.217, 21.141], [4.542, 7.266, 15.867], [2.37, 7.902, 19.096], [1.858, 9.708, 22.739], [3.966, 7.927, 20.669], [7.021, 2.713, 21.141], [1.986, 2.655, 18.889], [8.326, 6.206, 22.856], [7.442, 6.128, 19.025], [0.484, 4.066, 19.038], [0.51, 1.974, 15.142], [5.14, 8.057, 18.687], [9.544, 4.462, 22.501], [3.305, 0.846, 18.939], [6.032, 3.189, 16.536], [3.183, 0.96, 22.687], [0.106, 2.704, 21.797], [10.151, 6.398, 18.53], [7.021, 9.714, 21.144], [8.56, 4.595, 20.735], [2.572, 6.166, 20.851], [8.326, 9.708, 22.866], [0.105, 6.21, 21.8], [0.104, 9.708, 21.809], [6.13, 7.964, 21.768], [0.818, 4.457, 23.573], [4.118, 4.468, 20.871], [4.091, 1.006, 20.931], [5.258, 10.223, 18.156], [9.007, 4.503, 18.695], [3.674, 5.269, 15.472], [3.112, 4.413, 19.063], [9.543, 7.962, 22.509], [8.834, 7.883, 18.656], [3.185, 4.464, 22.685], [7.848, 7.588, 16.922], [4.605, 3.512, 15.223], [2.601, 9.765, 20.862], [9.194, 9.642, 14.566], [2.328, 5.878, 16.884], [6.041, 6.907, 17.446], [5.064, 9.835, 20.267], [0.817, 0.962, 23.583], [9.066, 0.771, 18.784], [10.068, 9.417, 18.883], [5.337, 5.082, 17.046], [8.115, 2.662, 19.219], [1.856, 2.709, 22.734], [0.816, 7.957, 23.581], [7.382, 9.883, 18.969], [1.78, 9.773, 18.561], [5.82, 9.395, 16.331], [9.111, 1.13, 16.746], [0.599, 1.156, 18.907], [7.98, 3.993, 16.914], [8.003, 7.821, 14.594], [5.372, 2.431, 13.416], [2.266, 2.733, 16.939], [7.145, 2.454, 14.952], [0.258, 5.672, 14.567], [7.104, 10.442, 14.806], [10.182, 9.454, 12.498], [7.792, 4.71, 13.134], [2.231, 6.945, 11.863], [3.76, 9.607, 10.201], [2.01, 4.241, 14.75]]}, "structure_after_r2SCAN": {"cell_angstrom": [10.5, 10.5, 29.0], "elements": "O O Si O Si Si Si O O O O Si O O O O O O O Si O Si O Si O Si Si O O Si O Si O O O O O Si O O Si O Si Si O O Si O O O O Si Si O O O Si O Si O O O O O O O O Si O Si Si O O O O O Hf O O Hf Hf Hf O O Hf O O O O O Hf O O Hf Hf Hf Hf O O O O O Hf O Hf O O O Hf O O O O O O O Hf Hf Hf Hf Hf O Hf Hf O O O O O O Hf O O Hf O O O Hf O O Hf O O O O Na Na O O Na Na Na Na Na Na O", "tags": "101011100100100101101010100100100100001110111010000001001110011101100010112121111111211222211212121111211221211222221111112121111111211112211111111111111111", "positions_angstrom": [[3.344, 1.351, 10.264], [4.858, 1.587, 7.886], [4.988, 6.832, 9.811], [4.294, 5.002, 6.964], [10.242, 2.599, 12.23], [2.874, 1.994, 11.772], [4.42, 8.529, 15.584], [9.667, 4.363, 6.369], [8.791, 8.791, 8.512], [1.277, 2.128, 11.971], [9.619, 6.216, 8.032], [8.195, 3.984, 6.99], [5.943, 4.476, 12.337], [8.882, 0.385, 5.418], [7.023, 5.058, 6.633], [9.928, 3.362, 10.792], [2.601, 3.229, 6.153], [3.488, 0.863, 12.762], [7.529, 2.508, 10.716], [2.325, 1.642, 6.254], [9.681, 3.466, 13.465], [7.65, 1.052, 6.263], [2.874, 8.948, 11.717], [9.894, 7.629, 8.768], [6.339, 8.636, 13.158], [5.708, 5.776, 7.221], [1.197, 8.036, 6.493], [9.502, 6.407, 12.849], [0.794, 8.129, 8.09], [0.125, 5.529, 6.938], [5.662, 8.15, 10.501], [8.999, 10.402, 8.518], [2.305, 1.253, 7.857], [3.669, 5.618, 13.328], [0.942, 1.291, 5.511], [7.701, 0.554, 7.815], [5.988, 5.991, 8.809], [3.509, 1.893, 8.763], [6.99, 10.414, 11.294], [8.08, 7.982, 11.25], [4.438, 4.838, 12.144], [0.524, 9.231, 5.64], [6.714, 8.767, 11.666], [2.895, 9.792, 13.057], [10.466, 3.706, 16.26], [8.339, 3.732, 8.586], [1.309, 2.978, 15.579], [3.242, 3.494, 8.773], [4.696, 9.592, 7.329], [5.389, 7.23, 6.56], [7.774, 2.646, 6.21], [4.857, 0.524, 6.628], [4.173, 8.086, 7.237], [8.257, 5.317, 10.725], [3.883, 7.493, 8.731], [3.593, 0.827, 5.645], [8.475, 3.787, 10.199], [3.794, 9.144, 14.243], [9.013, 6.652, 11.373], [1.544, 5.079, 7.598], [6.196, 0.616, 5.73], [9.239, 1.252, 12.293], [3.614, 3.41, 11.822], [10.191, 7.218, 10.32], [0.556, 6.672, 5.872], [9.19, 0.454, 9.987], [4.188, 5.86, 10.807], [10.387, 0.167, 5.997], [2.803, 8.039, 6.376], [2.924, 4.26, 7.368], [8.146, 1.034, 11.104], [10.269, 0.291, 7.608], [2.802, 2.249, 20.587], [8.691, 0.428, 20.492], [6.286, 4.076, 21.45], [5.861, 1.155, 17.182], [2.011, 5.822, 22.427], [5.189, 5.795, 20.064], [1.384, 9.936, 13.574], [1.827, 5.564, 18.534], [9.046, 2.502, 15.322], [0.187, 10.205, 15.159], [3.62, 9.167, 16.88], [8.633, 7.556, 20.405], [9.696, 0.574, 22.205], [5.287, 2.33, 19.967], [1.097, 9.107, 16.445], [6.284, 0.576, 21.458], [8.482, 2.323, 22.552], [3.341, 7.574, 22.389], [7.174, 5.828, 20.832], [4.648, 6.906, 15.612], [2.448, 7.533, 18.828], [2.011, 9.32, 22.431], [4.123, 7.55, 20.378], [7.175, 2.325, 20.833], [2.118, 2.278, 18.613], [8.48, 5.818, 22.548], [7.567, 5.744, 18.722], [0.634, 3.691, 18.834], [0.518, 1.736, 14.821], [5.266, 7.695, 18.387], [9.698, 4.074, 22.192], [3.457, 0.469, 18.634], [6.05, 2.849, 16.234], [3.337, 0.572, 22.378], [0.26, 2.316, 21.489], [10.259, 6.019, 18.241], [7.174, 9.326, 20.836], [8.716, 4.214, 20.419], [2.744, 5.778, 20.553], [8.48, 9.32, 22.558], [0.259, 5.821, 21.492], [0.258, 9.32, 21.5], [6.284, 7.576, 21.459], [0.971, 4.069, 23.265], [4.277, 4.08, 20.562], [4.248, 0.621, 20.638], [5.342, 9.867, 17.867], [9.168, 4.124, 18.372], [3.703, 4.958, 15.3], [3.243, 4.027, 18.758], [9.696, 7.574, 22.201], [8.943, 7.515, 18.352], [3.339, 4.076, 22.377], [7.945, 7.182, 16.616], [4.633, 3.207, 14.92], [2.778, 9.384, 20.569], [9.224, 9.452, 14.252], [2.347, 5.57, 16.666], [6.153, 6.488, 17.21], [5.226, 9.457, 19.965], [0.971, 0.574, 23.274], [9.205, 0.387, 18.489], [10.212, 9.015, 18.55], [5.353, 4.71, 16.805], [8.275, 2.279, 18.9], [2.01, 2.321, 22.425], [0.97, 7.568, 23.272], [7.54, 9.48, 18.662], [1.89, 9.383, 18.235], [5.901, 9.056, 16.037], [9.196, 0.807, 16.456], [0.724, 0.776, 18.623], [7.984, 3.695, 16.618], [7.975, 7.699, 14.418], [5.539, 2.304, 13.077], [2.326, 2.354, 16.639], [7.189, 2.169, 14.652], [0.26, 5.568, 14.716], [7.147, 10.295, 14.7], [10.201, 9.354, 12.199], [7.826, 4.714, 13.222], [2.305, 6.867, 11.948], [3.923, 9.626, 10.019], [1.984, 4.003, 14.56]]}, "run_times": ["melt and quench of 2 cells with the learned potential PET-MAD, 64 runs (156 atoms): 2,113 to 5,849 s each on 4 vCPUs (AMD EPYC, Intel Xeon).", "r²SCAN relaxation, 127 runs (156 atoms): 108 to 734 s each on 16 vCPUs (AMD EPYC, Intel Xeon).", "HSE06 single point, 4 runs (156 atoms): 373 to 751 s each on 16 vCPUs (AMD EPYC, Intel Xeon)."]}